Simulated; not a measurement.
{"formula": "Pd9SnSb2", "space_group": "P4/mmm", "property": "optical response and colour of a metal", "method": {"name": "r²SCAN", "program": "dft", "known_error": "In our tests on 21 metals, its reflectance near 633 nm missed the measured one by 4 percentage points in the median, but by 19 to 28 in copper, TiN and AuAl₂, and in an earlier test by 38 in VN."}, "notes": ["The spectrum is that of independent particles, without local fields or spin–orbit coupling. The free electrons' damping isn't calculated, but taken as 0.1 eV. The transitions between bands are smeared by 0.1 eV, and their lifetimes, which would smooth peaks and dips, are left out.", "A reflectance is a flat surface's at normal incidence, and the colour is that of its mirror reflection in daylight. They and ε are means over polarisations. The film is free-standing and has that mean ε, and the sunlight is AM1.5G. The sphere is far smaller than the wavelength, and a value for a range is a mean over photon energy.", "The lowest plasmon is taken as the first energy at which ε₁ rises through zero with an ε₂ under 2, or under 5 if that zero is sharp. The strongest peak of energy loss can lie far higher. Over 8 eV ε₁ often grazes zero, so the plasmon can be many eV wide, and another zero could have counted. Its energy hasn't been tested against measurement."], "structure": {"cell": {"a": 4.018, "c": 12.024}, "sites": [["Pd", "1a", 0, 0, 0], ["Pd", "2e", 0, 0.5, 0.5], ["Pd", "2g", 0, 0, 0.3341], ["Pd", "4i", 0, 0.5, 0.1662], ["Sn", "1c", 0.5, 0.5, 0], ["Sb", "2h", 0.5, 0.5, 0.3322]], "relaxed_in": "r²SCAN", "starting_structure": "a calculated one from the Alexandria database"}, "values": {"unscreened_plasma_energy_of_free_electrons_eV": 3.81, "least_unscreened_plasma_energy_over_polarisations_eV": 3.26, "polarisation_of_plasmon_and_onset": "across c", "lowest_plasmon_eV": 13.88, "interband_onset_eV": null, "reflectance_percent": {"450 nm": 62, "550 nm": 66, "633 nm": 67, "650 nm": 66}, "permittivity_at_633_nm": {"ε1": -8.2, "ε2": 35}, "interband_ε2": {"0.5 eV": 51, "0.75 eV": 16, "1 eV": 21, "1.25 eV": 34, "1.5 eV": 43, "2 eV": 33, "3 eV": 11, "5 eV": 6.8}, "plasmonic_quality_−ε1/ε2_at_633_nm": 0.23, "colour_CIELAB": {"L*": 85, "a*": 1, "b*": 3, "C*": 3}, "sunlight_absorbed_by_an_opaque_piece_percent": 38, "daylight_through_a_10_nm_film_percent": 17, "width_of_hyperbolic_range_eV": 0.0, "absorption_of_a_small_sphere_in_water_um2_per_um3": {"400 to 700 nm": 14, "700 to 1350 nm": 3.2}, "mean_interband_ε2_from_800_to_2500_nm": 29}, "ground_state": {"method": "r²SCAN", "program": "dft", "energy_above_hull_meV_per_atom": 48, "magnetic_order": "none"}, "notes_on_the_results": {"notes": ["The free electrons' plasma energy is 3.81 eV (4.1 across c and 3.3 along c). The plasmon is given for light polarised across c, where the crystal conducts best. That polarisation's ε₁ first rises through zero at 0.83 eV, but with an ε₂ of 18 that is too damped to count as a plasmon. The lowest zero that is sharp, or has little loss, is the plasmon at 13.88 eV.", "Up to 8 eV, the mean ε₂ of the transitions between bands has a local peak of 44 at 1.5 eV. For light polarised across c, the ε₂ of the transitions between bands is already over 1 at 0.3 eV, the lowest energy that is looked at, so no onset is given. A clear window, in which it stays under 1 just above the plasmon, is looked for only where the plasmon lies under 5 eV.", "The absorption of a small sphere of it in water has no strong, clear peak between 0.5 and 5 eV, but rises to 67 μm² per μm³ by 5 eV. The sphere's plasmon needs ε₁ near −3.5 and a small ε₂.", "From 4.64 eV to 4.74 eV, ε₁ is negative for one polarisation and positive for another. But to count as hyperbolic it has to be larger in size than ε₂ in both, and no such range is 0.05 eV wide. Within that stretch it comes nearest at 4.70 eV, where ε is −0.25 + 7.7i across c and 0.26 + 7.8i along c."]}, "run_times": {"this_property": ["r²SCAN single point with independent-particle optics (12 atoms, 324 k-points, 162-point k-mesh for the optics, 210 bands, k·p interpolation between the k-points): 2.7 min on 4 vCPUs (AMD EPYC)."]}}